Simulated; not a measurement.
{"formula": "Bi12TiO20", "space_group": "I23", "property": "lattice thermal conductivity", "of": {"temperature_K": 600}, "method": {"name": "the phonons' Boltzmann equation with three-phonon, four-phonon and isotope scattering, and wave-like tunnelling between branches, on forces from r²SCAN", "program": "The DFT code, phono3py 4.13 and FourPhonon 1.3, with our own scripts for the force constants", "known_error": "In our tests near 300 K, some in PBEsol, crystals that were too anharmonic for this method or had imaginary modes came out at 0.3 to 4 times the measured value."}, "notes": ["The crystal is taken as perfectly ordered, and any mixing of its elements on one kind of site, as in a solid solution, would usually lower the conductivity, and greatly if their masses differ widely.", "Wavevectors q are in the reciprocal axes of the conventional cell.", "The vibrations are calculated without spin–orbit coupling, which can shift them with such heavy atoms.", "The remaining notes are on the crystal's structure and ground state.", "With spin–orbit coupling a gap in r²SCAN is usually too narrow, so it needn't be nearer the real one than the gap without."], "caution": "Some of these results are doubtful; see the notes after them.", "structure": {"cell": {"a": 10.216}, "sites": [["Bi", "24f", 0.0159, 0.1769, 0.3189], ["Ti", "2a", 0, 0, 0], ["O", "8c", 0.1932, 0.1932, 0.1932], ["O", "8c", 0.3967, 0.3967, 0.3967], ["O", "24f", 0.0125, 0.3667, 0.7479]], "relaxed_in": "r²SCAN", "starting_structure": "a calculated one from the Materials Project"}, "values": {"conductivity_W_per_m_K": null}, "ground_state": {"method": "r²SCAN", "program": "dft", "energy_above_hull_meV_per_atom": 0, "magnetic_order": "none"}, "notes_on_the_results": {"notes": ["The conductivity isn't settled, since at 600 K the calculated widths of its phonons are on average 18.3% of their frequencies, counting none as over 100%, and we trust this perturbation theory only up to 8%. Without four-phonon scattering, whose calculated rates are unsure once they are so high, the mean width would be 10.1%. The fitted force constants give no imaginary phonon.", "The mesh of phonons is too coarse for it. The solution itself came to 0.83 W/(m K), as a mean over directions. That and the figures below may be far off, and count as no values. In our tests, crystals that were too anharmonic mostly came out at 0.4 to 0.9 times their measured conductivities, but CuI at 4 times. The force constants were fitted to the forces in 44 randomly displaced supercells, with Born charges found by perturbation theory with r²SCAN.", "The heat capacity is 2.44 MJ/(m³ K). In displacements as large as classical thermal motion's, the cubic forces are 23% of the harmonic ones. The strongest bonds set that figure, which says little of a loosely held atom. Over all the modes, most of which carry little heat, the phonons' widths are on average 18.3% of their frequencies, and would be 10.1% without four-phonon scattering. Four-phonon collisions make 42% of the scattering of those that carry the heat.", "Half of the heat is carried by phonons below 30 cm⁻¹, and nine tenths below 374, in a spectrum that reaches 716 and whose widest gap runs from 387 to 434. Half is carried by free paths of over 2.8 nm, in modes that hold 0.56% of the heat capacity. Half is carried by phonons that are faster than 1.7 km/s, and half by those that live longer than 1.8 ps. These medians follow whichever modes still carry the heat, so more scattering can raise them.", "By frequency, in steps of 100 cm⁻¹ from zero, the shares of the heat are 73, 8, 6, 4, 2 and 5%, with 3% above 600. By branch, counted from the lowest at each wavevector, the first 6 carry 22, 23, 14, 0, 3 and 1%, and the other 93 together 37%.", "These are the 8 modes with the largest shares of the heat on this mesh of 125 wavevectors, each with its number of equivalent wavevectors, its frequency, speed and lifetime, and their joint share: branch 2 at q = (1/5, 1/5, 0), ×12, 21 cm⁻¹, 2.0 km/s, 4.9 ps, 17.9%; branch 1 at q = (1/5, 1/5, 0), ×12, 16 cm⁻¹, 1.7 km/s, 5.8 ps, 14.3%; branch 3 at q = (1/5, 1/5, 0), ×12, 30 cm⁻¹, 2.8 km/s, 1.9 ps, 13.5%; branch 1 at q = (2/5, 1/5, 1/5), ×24, 27 cm⁻¹, 1.3 km/s, 2.3 ps, 5.0%; branch 5 at q = (2/5, 0, 0), ×6, 45 cm⁻¹, 1.8 km/s, 1.8 ps, 2.2%; branch 2 at q = (2/5, 1/5, 1/5), ×24, 30 cm⁻¹, 1.4 km/s, 0.81 ps, 2.1%; branch 2 at q = (2/5, 0, 0), ×6, 21 cm⁻¹, 1.4 km/s, 1.8 ps, 1.4%; branch 1 at q = (2/5, 0, 0), ×6, 20 cm⁻¹, 1.2 km/s, 1.6 ps, 0.9%. The modes nearest Γ also stand for the longer waves that the mesh misses, so their shares, and those of the lowest frequencies, depend on the mesh. The four-phonon rates are sampled at random, so the lifetime and share of a mode that is scattered mostly that way can be far off.", "It would be 16% higher without four-phonon scattering, the same with one isotope of each element, and the same by relaxation times. Tunnelling between modes gives 82% of it, or 0.68 W/(m K), which is left out of the shares of the heat above. Our own correction for the longest sound waves, which phono3py's mesh samples poorly, gives 4% of the conductivity. In grains of 100 nm, whose walls scatter every phonon, it is 0.82 W/(m K), or 99% as much. Of the heat in those grains, tunnelling aside, half is carried below 30 cm⁻¹ and nine tenths below 444, and the lowest three branches carry 57%. Tunnelling isn't calculated again for the mean values without four-phonon scattering, with one isotope of each element and in grains, but is held at 0.68 W/(m K).", "By the fitted force constants, the lowest optical mode at Γ is 43 cm⁻¹, with 93% of its kinetic energy on Bi; and the lowest mode of the waves that double the cell, at H, is 27 cm⁻¹, with 95% of its kinetic energy on Bi. Under 40 cm⁻¹ the fit can be off by tens of cm⁻¹, and can hide a weak instability.", "At 600 K its phonons are strongly damped. Heat then also shifts their frequencies, which is left out, and can change the value by a third or more.", "A separate calculation of its harmonic spectrum, by frozen waves, found no imaginary mode at its own wavevectors.", "The remaining notes are on the crystal's structure and ground state.", "The ground state's band edges weren't searched for again with spin–orbit coupling, so its gap with that may be too wide.", "Without spin–orbit coupling, a wide gap in r²SCAN of an oxide of Bi is typically within about 10% of the measured edge of absorption."]}, "run_times": {"this_property": ["Drawing of randomly displaced supercells: 3 s on 4 vCPUs (AMD EPYC).", "r²SCAN single point, 48 runs: from 12 s (99 atoms, 2 k-points) to 60 s (165 atoms, 4 k-points) on 16 vCPUs (AMD EPYC), summing to 24 min.", "r²SCAN DFPT permittivity and Born charges with their ground state (33 atoms, 3×3×3 k-mesh, further k-points of its own for the field's response): 57 s on 16 vCPUs (AMD EPYC).", "phono3py and FourPhonon, phonon Boltzmann transport with three-phonon scattering and randomly sampled four-phonon processes, after a fit of force constants to given forces (33 atoms, 125 three-phonon q-points): 2.3 min on 16 vCPUs (AMD EPYC).", "Together these used 7.2 vCPU-hours."]}}